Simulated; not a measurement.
{"formula": "La3Ni2Pd2Ge4", "space_group": "Immm", "property": "optical response and colour of a metal", "method": {"name": "r²SCAN", "program": "dft", "known_error": "In our tests on 21 metals, its reflectance near 633 nm missed the measured one by 4 percentage points in the median, but by 19 to 28 in copper, TiN and AuAl₂, and in an earlier test by 38 in VN."}, "notes": ["The spectrum is that of independent particles, without local fields or spin–orbit coupling. The free electrons' damping isn't calculated, but taken as 0.1 eV. The transitions between bands are smeared by 0.1 eV, and their lifetimes, which would smooth peaks and dips, are left out.", "A reflectance is a flat surface's at normal incidence, and the colour is that of its mirror reflection in daylight. They and ε are means over polarisations. The film is free-standing and has that mean ε, and the sunlight is AM1.5G. The sphere is far smaller than the wavelength, and a value for a range is a mean over photon energy. The dip is the lowest clear local minimum from 390 to 750 nm, and its place is only rough.", "r²SCAN misplaces the f levels of La, so the transitions from or to them are unreliable.", "The lowest plasmon is taken as the first energy at which ε₁ rises through zero with an ε₂ under 2, or under 5 if that zero is sharp. The strongest peak of energy loss can lie far higher. Over 8 eV ε₁ often grazes zero, so the plasmon can be many eV wide, and another zero could have counted. Its energy hasn't been tested against measurement."], "structure": {"cell": {"a": 4.172, "b": 4.324, "c": 24.781}, "sites": [["La", "2a", 0, 0, 0], ["La", "4j", 0.5, 0, 0.3469], ["Ni", "4i", 0, 0, 0.2497], ["Pd", "4j", 0.5, 0, 0.1013], ["Ge", "4i", 0, 0, 0.4495], ["Ge", "4j", 0.5, 0, 0.2043]], "relaxed_in": "r²SCAN", "starting_structure": "a calculated one from the Open Quantum Materials Database"}, "values": {"unscreened_plasma_energy_of_free_electrons_eV": 3.29, "least_unscreened_plasma_energy_over_polarisations_eV": 2.45, "polarisation_of_plasmon_and_onset": "along a", "lowest_plasmon_eV": 13.21, "interband_onset_eV": null, "reflectance_percent": {"450 nm": 42, "550 nm": 38, "633 nm": 40, "650 nm": 43}, "permittivity_at_633_nm": {"ε1": 1.4, "ε2": 9.7}, "dip_in_reflectance": {"wavelength_nm": 590, "reflectance_percent": 37}, "interband_ε2": {"0.5 eV": 53, "0.75 eV": 38, "1 eV": 32, "1.25 eV": 21, "1.5 eV": 12, "2 eV": 9.4, "3 eV": 11, "5 eV": 8.5}, "colour_CIELAB": {"L*": 68, "a*": 1, "b*": -4, "C*": 4}, "sunlight_absorbed_by_an_opaque_piece_percent": 48, "daylight_through_a_10_nm_film_percent": 39, "width_of_hyperbolic_range_eV": 0.0, "absorption_of_a_small_sphere_in_water_um2_per_um3": {"400 to 700 nm": 17, "700 to 1350 nm": 8.1}, "mean_interband_ε2_from_800_to_2500_nm": 30}, "ground_state": {"method": "r²SCAN", "program": "dft", "energy_above_hull_meV_per_atom": 0, "magnetic_order": "none"}, "notes_on_the_results": {"notes": ["The free electrons' plasma energy is 3.29 eV (3.8 along a, 3.5 along b and 2.4 along c). The plasmon is given for light polarised along a, where the crystal conducts best. That polarisation's ε₁ first rises through zero at 1.29 eV, but with an ε₂ of 12 that is too damped to count as a plasmon. The lowest zero that is sharp, or has little loss, is the plasmon at 13.21 eV.", "Up to 8 eV, the mean ε₂ of the transitions between bands has a local peak of 13 at 2.6 eV. For light polarised along a, the ε₂ of the transitions between bands is already over 1 at 0.3 eV, the lowest energy that is looked at, so no onset is given. A clear window, in which it stays under 1 just above the plasmon, is looked for only where the plasmon lies under 5 eV.", "At 633 nm, by axis, ε is 5.5 + 12i along a, −1.6 + 10i along b and 0.48 + 6.8i along c. Depending on the polarisation, it reflects 40% along a, 46% along b and 34% along c, a contrast of 12 points.", "Between 0.5 and 5 eV, a small sphere of it in water absorbs with its most prominent peak at 1.92 eV, where its cross-section for each volume is 18 μm² per μm³ and ε is −0.52 + 6.7i for the polarisation that absorbs most. By 5 eV that cross-section has risen further, to 53. The sphere's plasmon needs ε₁ near −3.5 and a small ε₂.", "From 4.54 eV to 6.17 eV, ε₁ is negative for one polarisation and positive for another, and that is the widest of several such stretches. But to count as hyperbolic it has to be larger in size than ε₂ in both, and no such range is 0.05 eV wide. Within that stretch it comes nearest at 5.92 eV, where ε is 0.76 + 6.9i along a, −0.62 + 7.8i along b and −2.0 + 6.9i along c."]}, "run_times": {"this_property": ["r²SCAN single point with independent-particle optics (11 atoms, 288 k-points, 205 bands, k·p interpolation between the k-points): 3.0 min on 4 vCPUs (AMD EPYC)."]}}